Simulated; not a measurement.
{"step": "MoO2I2* → MoO2I* + I*", "face": "tetragonal MoSi₂(110)", "about": "Part of a network of reactions for the thermal atomic layer deposition of MoSi2 on itself. The slab was cut from the crystal at rev-vdW-DF2's lattice (a = 3.215, c = 7.867 Å), and is 6.8 Å thick, with its lowest 50% of atoms held and Mo and Si outermost. In rev-vdW-DF2 its surface energy is 8% above that of the lowest face that was tried, (112), at chemical potentials midway between those of the film's equilibria with its two neighbouring solids. In rev-vdW-DF2's tests of this slab with Cl, CO and an adatom, a finer k-mesh than the energies' moved an energy of adsorption by up to 0.005 eV (0.2%), a wider cell (where the site was the same) by 0.007 eV (0.3%), and more held layers by 0.04 eV (2.1%), where the percentages are of those energies' mean size. The film is taken to be this form of the crystal, though it may grow in another, or be amorphous.", "method": "Plane-wave PAW DFT in our DFT code. rev-vdW-DF2 made the structures and vibrations, from starts that learned potentials proposed, and r²SCAN+rVV10, optB88-vdW and RPBE are single points on those structures. optB88-vdW is close kin to rev-vdW-DF2, so their agreement shows little, and RPBE has no dispersion, so it binds large fragments too weakly. A star marks what is adsorbed. Each fragment is alone in its cell on a clean face, where a film that grows is crowded and rough. Energies are electronic, with no zero-point energy unless they say so. The slab is Mo28Si56, with its lowest 42 atoms held, in a cell of 1.25 nm² by 22.5 Å, with a dipole correction. Its k-mesh is 2×2 shifted for structures and 3×3 for energies, which are extrapolated from a Gaussian smearing of 0.2 eV. Each energy had a search for lower electronic states. rev-vdW-DF2's also tested for a magnet, and the other methods have spin only where it found one. Wavenumbers are with the slab held still, so by the reduced mass the stretch of a bond to one of its atoms is too low, by up to about half where that atom is much the lighter. Reactants and products are each at their lowest found, and apart, from runs that aren't among those timed here. For a metal complex that any cycle doses, a whole silane, H2, O2, O3 and N2O, that is only among the forms in which it lands from the gas. Free molecules and solids were relaxed in rev-vdW-DF2 too, in cells and meshes of their own, and each method has one cutoff for them and the slab. Atoms count as bonded within 1.22 times the sum of their covalent radii plus 0.1 Å, and hollows of different stacking aren't told apart.", "search": "The learned potential PET-MAD began 18 scans and 40 guesses with the bonds half made, and refined the lowest, which it also tried at 24 other places. Another learned potential climbed from 32 copies of the lowest tops. DFT tried 2 of the lowest paths, and a lower one may exist. Moves between sites and conformers are taken to be faster than the step. One calculator jumped between all these structures, which is the likely cause of any warning on its trajectory's energy.", "known_errors": ["Against 15 barriers of small molecules on Ru, Rh, Ir and NiAl, derived from measurements (three are those of functionals that match molecular beams, one of them RPBE), the mean absolute error was 0.41 eV (46% of the mean size) in rev-vdW-DF2, 0.50 (55%) in r²SCAN+rVV10, 0.35 (39%) in optB88-vdW and 0.16 (18%) in RPBE. On average rev-vdW-DF2 put the 7 from the gas 0.56 eV (77%) too low, the 5 splittings on the surface 0.29 eV (31%) too low and the 3 recombinations 0.28 eV (22%) too high. In rev-vdW-DF2, 29 differences between them of over 0.2 eV (0.87 on average) were 58% off, and 86% had the right sign. So rev-vdW-DF2 missed our pass mark (0.2 eV and 25%, with differences under 50% off and 85% right in sign). RPBE met it. Trends between faces are barely tested. No measured case had a halogen, a precursor or a large ligand, or was on Mo or a silicide.", "In all 26 whole reactions that were checked against tabulated enthalpies (of metal halides, carbonyls and RuO₄), all four methods put the way from the gaseous precursor to the film too far uphill, by a mean 1.6 to 1.9 eV a molecule (47% to 57% of the mean size). Their spread doesn't show this error, and how it's shared among the steps is unknown.", "A random 162 steps were searched again on PET-MAD alone, about three times as hard and from another seed. In rev-vdW-DF2 its top was over 0.1 eV lower (about 14% of a typical barrier) in 24, and that much higher in 11. Only 10 of the lower ones were converged saddles that lead to the products, and those were at most 0.5 eV lower.", "As a test of the program alone, VASP made r²SCAN+rVV10 single points on the same structures for 1099 steps of smaller fragments without spin. Its barriers differed from our DFT code's by a mean 0.004 eV (0.6% of their mean size), and by at most 0.03."], "outcome": "The top is a saddle that was converged on DFT's forces, with a negative curvature along its mode. DFT relaxations from its two sides gave the structures before and after it. Those could stop at 0.05 eV/Å, so either may be a shelf and no true minimum.", "top_above_the_reactants_eV": {"rev-vdW-DF2": 0.2, "r²SCAN+rVV10": 0.2, "optB88-vdW": 0.16, "RPBE": 0.11, "range": "0.09 eV, 54% of their mean size (0.04 eV without RPBE)"}, "top_above_the_free_molecule_eV": {"rev-vdW-DF2": -4.27, "r²SCAN+rVV10": -4.41, "optB88-vdW": -4.25, "RPBE": -2.36, "range": "2.05 eV, 54% of their mean size (0.16 eV without RPBE)", "signs": "agree"}, "reaction_energy_eV": {"rev-vdW-DF2": 0.11, "r²SCAN+rVV10": 0.12, "optB88-vdW": 0.07, "RPBE": -0.07, "range": "0.19 eV, of values near zero (0.05 eV without RPBE)", "signs": "differ, but only by RPBE's"}, "rates": {"about": "By transition-state theory, at kT/h over the highest in free energy of the top and the two sides, with no tunnelling, diffusion or count of equivalent paths. Where two fragments meet, a constant is per site, and is to be multiplied by both coverages. The adsorbate's atoms vibrate harmonically on a rigid slab, with imaginary modes and those under 50 cm⁻¹ raised to that, which understates the entropy of what is loosely bound.", "°C": [200, 300, 400], "forward": {"rev-vdW-DF2_zero_point_change_to_the_top_eV": 0.0, "rev-vdW-DF2_prefactor_over_the_top_at_300_°C_per_s": "2.0e+12", "log10_rate_constant_per_s": {"rev-vdW-DF2": [10.1, 10.5, 10.8], "r²SCAN+rVV10": [10.2, 10.5, 10.8], "optB88-vdW": [10.5, 10.8, 11.1], "RPBE": [11.1, 11.3, 11.4], "range": [1.0, 0.8, 0.6], "range_without_RPBE": [0.4, 0.3, 0.3]}}, "backward": {"rev-vdW-DF2_zero_point_change_to_the_top_eV": 0.0, "rev-vdW-DF2_prefactor_over_the_top_at_300_°C_per_s": "1.3e+12", "log10_rate_constant_per_s": {"rev-vdW-DF2": [11.2, 11.3, 11.4], "r²SCAN+rVV10": [11.3, 11.4, 11.5], "optB88-vdW": [11.2, 11.3, 11.4], "RPBE": [10.2, 10.5, 10.8], "range": [1.1, 0.9, 0.7], "range_without_RPBE": [0.1, 0.1, 0.1]}}, "from_the_gas": {"about": "Of an ideal gas that is trapped at every collision, and then either leaves or takes this step, on 15 sites a nm².", "collisions_per_site_and_s_at_10_Pa": [4100.0, 3800.0, 3500.0], "log10_chance_per_collision": {"rev-vdW-DF2": [0.0, 0.0, 0.0], "r²SCAN+rVV10": [0.0, 0.0, 0.0], "optB88-vdW": [0.0, 0.0, 0.0], "RPBE": [0.0, 0.0, 0.0], "range": [0.0, 0.0, 0.0], "range_without_RPBE": [0.0, 0.0, 0.0]}}}, "in_rev-vdW-DF2": {"apart": {"MoO2I2*": "Mo to 2 Mo and 2 Si; I to 1 Mo and 1 Si (×2); O to 1 Mo (×2)", "MoO2I*": "Mo to 2 Mo and 2 Si; I to 1 Mo; O to 1 Mo (×2)", "I*": "I to 1 Mo"}, "along_the_path": {"before": {"eV_against_the_top_on_the_structures_mesh": -0.19, "parting_Mo1–I2_Å": 2.87, "bonded": "Mo to 2 Mo and 2 Si; I to 1 Mo and 1 Si (×2); O to 1 Mo (×2)"}, "top": {"eV_against_the_top_on_the_structures_mesh": 0.0, "parting_Mo1–I2_Å": 3.88, "bonded": "Mo to 2 Mo and 2 Si; I to 1 Mo (×2); O to 1 Mo (×2)"}, "after": {"eV_against_the_top_on_the_structures_mesh": 0.0, "parting_Mo1–I2_Å": 4.31, "bonded": "Mo to 2 Mo and 2 Si; I to 1 Mo (×2); O to 1 Mo (×2)"}}, "at_the_top": {"bonds_to_the_slab_Å": {"Mo1–Si(s)": [2.4, 2.57], "Mo1–Mo(s)": [2.94, 2.94], "I2–Mo(s)": [2.8], "I3–Mo(s)": [3.01], "O4–Mo(s)": [2.1], "O5–Mo(s)": [2.1]}, "own_bonds_Å": {"Mo1–I3": 2.8, "Mo1–O4": 1.85, "Mo1–O5": 1.85}, "bader_charge_e": -1.43, "bader_charges_e": {"Mo1": 1.22, "I2": -0.39, "I3": -0.32, "O4": -0.97, "O5": -0.97}, "work_function_eV": {"clean": 4.45, "with_it": 5.02}, "d_band_centre_of_the_bonded_atoms_when_clean_eV": -0.11, "largest_move_of_a_slab_atom_Å": 0.17, "wavenumbers_cm-1": "17i 34 43 68 85 116 140 151 173 184 224 325 371 660 683", "structure_Å": "Mo1 0.00 0.00 1.94; I2 -3.72 0.74 2.73; I3 2.64 -0.51 2.70; O4 -0.23 1.83 2.07; O5 -0.90 -1.61 2.07; Si(s) 1.22 -0.23 -0.12; Si(s) -1.49 0.29 -0.14; Mo(s) 0.25 2.25 0.06; Mo(s) -0.60 -2.18 0.06; Mo(s) -3.98 0.77 -0.05; Mo(s) 3.70 -0.71 -0.11"}}, "doubts": ["Some of these results are doubtful; see the notes after them."], "notes_on_the_results": {"doubts": ["On PET-MAD the molecule broke as it landed in 47 of 112 tries, so it probably also has a faster way to split than this one."]}, "run_times": ["a search for a fragment's poses with the learned potential PET-MAD (89 atoms): 1,775 s on 16 vCPUs (Intel Xeon).", "a search for a step's saddles with the learned potential PET-MAD (89 atoms): 1,291 s on 16 vCPUs (Intel Xeon).", "rev-vdW-DF2 search for a saddle and its ends in our DFT code, with the learned potential PET-MAD choosing the steps (89 atoms): 1,480 s on 16 vCPUs (Intel Xeon).", "rev-vdW-DF2 relaxation of a slab in our DFT code (84 atoms): 23 s on 16 vCPUs (AMD EPYC).", "rev-vdW-DF2 single point on a slab in our DFT code, with a search for lower electronic states, 3 runs (84 to 89 atoms): 35 to 723 s each on 16 vCPUs (AMD EPYC, Intel Xeon).", "r²SCAN+rVV10 single point on a slab in our DFT code, with a search for lower electronic states, 2 runs (84 to 89 atoms): 115 to 251 s each on 16 vCPUs (AMD EPYC, Intel Xeon).", "optB88-vdW single point on a slab in our DFT code, with a search for lower electronic states, 2 runs (84 to 89 atoms): 61 to 63 s each on 16 vCPUs (AMD EPYC, Intel Xeon).", "RPBE single point on a slab in our DFT code, with a search for lower electronic states, 2 runs (84 to 89 atoms): 68 to 101 s each on 16 vCPUs (AMD EPYC, Intel Xeon).", "searches for saddles and their ends with a learned potential, and not DFT (89 atoms): 28 s on one shared H100.", "rev-vdW-DF2 force constants of an adsorbate by finite differences in our DFT code (89 atoms): 586 s on 16 vCPUs (AMD EPYC)."]}